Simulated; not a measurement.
{"material": "CuAu", "structure_type": "space group P4/mmm", "space_group": "P4/mmm (123)", "method": "Plane-wave PAW DFT, on a perfect, fully ordered crystal. r²SCAN, PBEsol and RPBE each relaxed it at 0 K within its space group, and searched its primitive cell for a lower electronic or magnetic state. Each keeps its own lattice. The main method is r²SCAN, whose lattice and moments any further method takes, with no such search. Spin–orbit coupling is left out unless it's named. Each film or square line is a flawless single crystal at 295 K, with the bulk's bands, and with walls that are assumed to scatter every electron diffusely. Grain boundaries, liners, surface states and confinement are left out, so the narrowest widths only show that model's limit. It's solved in the relaxation-time approximation, in which each state takes the transport time of the nearest patch of the Fermi surface in the bulk's full Boltzmann solution for scattering by phonons. A mean is over 192 evenly spread orientations, as for long grains in series.", "lab_check": "This model passed its lab check on elemental metals' films. With diffuse faces the main method differed from 16 measured rises in resistivity of thin single-crystal films, of 6 elemental metals and nearly all from one laboratory, by 39% on average (12 too low), where our limit for passing is 50%, and gave about half of the one magnet's. It differed from 12 less certain values by a factor of 1.5 on average. An earlier study of this model missed a stricter limit on more films. Lines are unchecked. No compound has a firm check.", "conventional_cell_by_method": {"r²SCAN": {"a_A": 2.8636, "c_A": 3.5432}, "PBEsol": {"a_A": 2.8138, "c_A": 3.5899}, "RPBE": {"a_A": 2.9069, "c_A": 3.6649}}, "primitive_cell_in_r²SCAN": {"vectors_A": [[2.8636, 0.0, 0.0], [0.0, 2.8636, 0.0], [0.0, 0.0, 3.5432]], "fractional_sites": [["Cu", 0.0, 0.0, 0.0], ["Au", 0.5, 0.5, 0.5]]}, "doubts": ["Some of these results are doubtful; see the notes after them."], "largest_difference_from_a_fuller_solution_on_the_Cartesian_axes_at_5_to_20_nm_percent": {"RPBE": 0.5}, "widths_nm": [2, 3, 4, 5, 7, 10, 15, 20, 30, 50], "mean_resistivity_uohm_cm": {"RPBE": {"bulk": 3.38, "film": [19.4, 14.7, 12.2, 10.7, 8.78, 7.28, 6.04, 5.39, 4.71, 4.16], "line": [42.8, 29.9, 23.4, 19.4, 14.9, 11.5, 8.77, 7.4, 6.02, 4.91]}}, "least_and_most_of_the_orientations_tried_in_RPBE_uohm_cm": {"film": {"5 nm": [8.02, 14.8], "10 nm": [5.94, 9.39], "20 nm": [4.69, 6.43]}, "line": {"5 nm": [14.6, 24.6], "10 nm": [9.4, 14.0], "20 nm": [6.53, 8.69]}}, "by_top_face_in_RPBE_uohm_cm": {"(001), with the current along [100]": {"film": {"5 nm": 10.4, "10 nm": 7.33, "20 nm": 5.48}, "line": {"5 nm": 17.2, "10 nm": 10.8, "20 nm": 7.3}}, "(001), with the current at right angles to [100]": {"film": {"5 nm": 10.4, "10 nm": 7.33, "20 nm": 5.48}, "line": {"5 nm": 17.2, "10 nm": 10.8, "20 nm": 7.3}}, "(100), with the current along [010]": {"film": {"5 nm": 12.7, "10 nm": 8.29, "20 nm": 5.84}, "line": {"5 nm": 17.2, "10 nm": 10.8, "20 nm": 7.31}}, "(100), with the current at right angles to [010]": {"film": {"5 nm": 14.8, "10 nm": 9.39, "20 nm": 6.43}, "line": {"5 nm": 24.6, "10 nm": 14.0, "20 nm": 8.69}}, "(110), with the current along [001]": {"film": {"5 nm": 9.54, "10 nm": 7.05, "20 nm": 5.5}, "line": {"5 nm": 24.1, "10 nm": 13.8, "20 nm": 8.49}}, "(110), with the current at right angles to [001]": {"film": {"5 nm": 8.02, "10 nm": 5.94, "20 nm": 4.69}, "line": {"5 nm": 20.1, "10 nm": 11.6, "20 nm": 7.28}}, "(101), with the current along [010]": {"film": {"5 nm": 8.93, "10 nm": 6.5, "20 nm": 5.08}, "line": {"5 nm": 17.0, "10 nm": 10.7, "20 nm": 7.17}}, "(101), with the current at right angles to [010]": {"film": {"5 nm": 10.4, "10 nm": 7.02, "20 nm": 5.24}, "line": {"5 nm": 23.3, "10 nm": 13.2, "20 nm": 8.13}}, "(111), with the current along [1-10]": {"film": {"5 nm": 10.8, "10 nm": 7.17, "20 nm": 5.21}, "line": {"5 nm": 20.3, "10 nm": 11.7, "20 nm": 7.39}}, "(111), with the current at right angles to [1-10]": {"film": {"5 nm": 11.6, "10 nm": 7.88, "20 nm": 5.74}, "line": {"5 nm": 18.6, "10 nm": 11.4, "20 nm": 7.55}}}, "no_result": {"r²SCAN": "Its harmonic phonons have imaginary modes, of up to 2.3i meV, beside which the resistivity has no converged value. With any such modes left out, the bulk's mean came to 3.13 µΩ cm at 295 K, which may be far off.", "PBEsol": "Its harmonic phonons have imaginary modes, of up to 1.3i meV, beside which the resistivity has no converged value. With any such modes left out, the bulk's mean came to 3.14 µΩ cm at 295 K, which may be far off.", "r²SCAN with spin–orbit coupling": "Its harmonic phonons have imaginary modes, of up to 1.6i meV, beside which the resistivity has no converged value. With any such modes left out, the bulk's mean came to 3.68 µΩ cm at 295 K, which may be far off."}, "mean_resistivity_of_a_10_nm_line": {"over_copper's_in_the_same_functional": {"RPBE": 1.32}}, "mean_resistivity_of_a_5_nm_line": {"over_copper's_in_the_same_functional": {"RPBE": 1.26}}, "notes_on_the_results": {"doubts": ["Its lattice has imaginary harmonic phonons at 295 K in r²SCAN, PBEsol and r²SCAN with spin–orbit coupling, of up to 2.3i meV. Whether the real crystal keeps this structure wasn't calculated."]}, "run_times": ["r²SCAN relaxation of the crystal, with a search for lower electronic states, in the DFT code (2 atoms): 25 s on 32 vCPUs (AMD EPYC).", "PBEsol relaxation of the crystal, with a search for lower electronic states, in the DFT code (2 atoms): 21 s on 32 vCPUs (AMD EPYC).", "RPBE relaxation of the crystal, with a search for lower electronic states, in the DFT code (2 atoms): 23 s on 32 vCPUs (AMD EPYC).", "r²SCAN phonons and phonon-limited resistivity, in the DFT code (2 atoms): 38 s on one H100.", "PBEsol phonons and phonon-limited resistivity, in the DFT code (2 atoms): 214 s on 32 vCPUs (AMD EPYC 9755).", "RPBE phonons and phonon-limited resistivity, in the DFT code (2 atoms): 260 s on 32 vCPUs (AMD EPYC 9755).", "r²SCAN with spin–orbit coupling phonons and phonon-limited resistivity, in the DFT code (2 atoms): 526 s on 32 vCPUs (AMD EPYC)."]}